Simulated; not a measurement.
{"formula": "Ga3Al2", "space_group": "Fdd2", "property": "optical response and colour of a metal", "method": {"name": "r²SCAN", "program": "dft", "known_error": "In our tests on 21 metals, its reflectance near 633 nm missed the measured one by 4 percentage points in the median, but by 19 to 28 in copper, TiN and AuAl₂, and in an earlier test by 38 in VN."}, "notes": ["The spectrum is that of independent particles, without local fields or spin–orbit coupling. The free electrons' damping isn't calculated, but taken as 0.1 eV. The transitions between bands are smeared by 0.1 eV, and their lifetimes, which would smooth peaks and dips, are left out.", "A reflectance is a flat surface's at normal incidence, and the colour is that of its mirror reflection in daylight. They and ε are means over polarisations. The film is free-standing and has that mean ε, and the sunlight is AM1.5G. The sphere is far smaller than the wavelength, and a value for a range is a mean over photon energy.", "The lowest plasmon is taken as the first energy at which ε₁ rises through zero with an ε₂ under 2, or under 5 if that zero is sharp. The strongest peak of energy loss can lie far higher. Over 8 eV ε₁ often grazes zero, so the plasmon can be many eV wide, and another zero could have counted. Its energy hasn't been tested against measurement.", "The remaining notes are on the crystal's structure and ground state.", "Another structure of this formula, one from Alexandria in space group P1, lies 5 meV per atom below the crystal."], "structure": {"cell": {"a": 5.917, "b": 13.453, "c": 8.76}, "sites": [["Ga", "8a", 0, 0, 0], ["Ga", "16b", 0.055, 0.0992, 0.5985], ["Al", "16b", 0.0501, 0.3032, 0.5304]], "relaxed_in": "r²SCAN", "starting_structure": "a calculated one from the Alexandria database"}, "values": {"unscreened_plasma_energy_of_free_electrons_eV": 9.36, "least_unscreened_plasma_energy_over_polarisations_eV": 9.14, "polarisation_of_plasmon_and_onset": "none, as they are those of the mean ε", "lowest_plasmon_eV": 14.34, "interband_onset_eV": null, "reflectance_percent": {"450 nm": 90, "550 nm": 90, "633 nm": 90, "650 nm": 90}, "permittivity_at_633_nm": {"ε1": -55, "ε2": 24}, "interband_ε2": {"0.5 eV": 268, "0.75 eV": 141, "1 eV": 90, "1.25 eV": 64, "1.5 eV": 51, "2 eV": 22, "3 eV": 7.4, "5 eV": 1.5}, "plasmonic_quality_−ε1/ε2_at_633_nm": 2.3, "colour_CIELAB": {"L*": 96, "a*": 0, "b*": 0, "C*": 0}, "sunlight_absorbed_by_an_opaque_piece_percent": 10, "daylight_through_a_10_nm_film_percent": 8, "width_of_hyperbolic_range_eV": 0.0, "absorption_of_a_small_sphere_in_water_um2_per_um3": {"400 to 700 nm": 2.9, "700 to 1350 nm": 0.81}, "mean_interband_ε2_from_800_to_2500_nm": 109}, "ground_state": {"method": "r²SCAN", "program": "dft", "energy_above_hull_meV_per_atom": 121, "magnetic_order": "none"}, "notes_on_the_results": {"notes": ["The free electrons' plasma energy is 9.36 eV (9.1 along a, 9.7 along b and 9.2 along c). With the transitions between bands, the lowest plasmon lies at 14.34 eV, where the mean ε₁ rises through zero and ε₂, with the free electrons' part, is 0.07.", "The mean ε₂ of the transitions between bands is already over 1 at 0.3 eV, the lowest energy that is looked at, so no onset is given. A clear window, in which it stays under 1 just above the plasmon, is looked for only where the plasmon lies under 5 eV.", "At 633 nm, depending on the polarisation, it reflects 89% along a, 91% along b and 90% along c, a contrast of 2 points.", "The absorption of a small sphere of it in water has no strong, clear peak between 0.5 and 5 eV, but rises to 27 μm² per μm³ by 5 eV. The sphere's plasmon needs ε₁ near −3.5 and a small ε₂."]}, "run_times": {"this_property": ["r²SCAN single point with independent-particle optics (10 atoms, 384 k-points, 192-point k-mesh for the optics, 102 bands, k·p interpolation between the k-points): 2.4 min on 4 vCPUs (Intel Xeon)."]}}